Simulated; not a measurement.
{"formula": "Ba3Ga2HfO8", "space_group": "P-3m1", "property": "lattice thermal conductivity", "of": {"temperature_K": 300}, "method": {"name": "harmonic phonons by finite displacements in r²SCAN", "program": "Our DFT code for the forces and phonopy 4.13 for the interpolation, with our own scripts for the force constants and sums", "known_error": "In our tests of r²SCAN, 11 of 136 crystals with a measured structure had an imaginary mode, and in 7 crystals whose lowest mode was at 20i to 73i cm⁻¹, VASP's lay within 9 cm⁻¹ of it."}, "notes": ["The values leave out spin–orbit coupling.", "The remaining notes are on the crystal's structure and ground state.", "The gap in r²SCAN is typically 20 to 30% too narrow, by our tests."], "caution": "Some of these results are doubtful; see the notes after them.", "structure": {"cell": {"a": 5.815, "c": 7.457}, "sites": [["Ba", "1a", 0, 0, 0], ["Ba", "2d", "1/3", "2/3", 0.3344], ["Ga", "2d", "1/3", "2/3", 0.7756], ["Hf", "1b", 0, 0, 0.5], ["O", "2d", "1/3", "2/3", 0.0127], ["O", "6i", 0.1654, 0.8346, 0.667]], "relaxed_in": "r²SCAN", "starting_structure": "a calculated one from the Alexandria database"}, "values": {"conductivity_W_per_m_K": null}, "ground_state": {"method": "r²SCAN", "program": "our DFT code", "energy_above_hull_meV_per_atom": 47, "magnetic_order": "none"}, "notes_on_the_results": {"notes": ["No conductivity was calculated, since the Boltzmann equation needs every phonon to be real.", "There are imaginary modes at 4 of the 4 wavevectors that were calculated. The lowest calculated mode is 95i cm⁻¹ at A. It has 66% of its kinetic energy on O and 34% on Ba, and moves the atoms mostly perpendicular to c. O moves furthest. So the crystal would distort at 0 K, unless zero-point motion prevents it. Heat can make such a structure stable, which harmonic phonons can't show."]}, "run_times": {"this_property": ["Our DFT code, r²SCAN single point, 15 runs (14 atoms, 4×4×4 k-mesh): 12 to 26 s each on 4 vCPUs, summing to 5.0 min.", "Our DFT code, r²SCAN single point, 35 runs (28 atoms, 32 k-points): 12 to 21 s each on 16 vCPUs (AMD EPYC), summing to 8.6 min.", "Our DFT code, r²SCAN DFPT permittivity and Born charges with their ground state (14 atoms, 48 k-points, further k-points of its own for the field's response): 13 s on 16 vCPUs (AMD EPYC).", "phonopy, phonon spectrum and thermal properties from given force constants (14 atoms): 9 s on 4 vCPUs (Intel Xeon).", "phonopy, phonon density of states from given force constants (14 atoms): 4 s on 4 vCPUs (Intel Xeon).", "Together these used 2.7 vCPU-hours."]}}